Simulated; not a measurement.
{"formula": "Zn2Ti3O8", "space_group": "P4_332", "property": "point defect", "of": {"defect": "Ti vacancy"}, "method": {"name": "r²SCAN supercell at one k-point, searched from several starting structures in PBEsol, corrected for its size, and set against HSE06's band edges", "program": "VASP 6.6.1, with our DFT code for the band edges and the permittivity, our DFT code for the search for higher spins, and pydefect 0.10.1 for the correction", "known_error": "This sort of defect wasn't checked systematically, but donors' levels deeper than 0.1 eV were 0.4 eV from measured ones on average, and anion vacancies' 0.6 eV; formation energies were 0.5 eV off for Schottky and Frenkel pairs, nearly all in halides, and a like calculation of neutral oxygen vacancies was 0.8 eV off."}, "notes": ["The remaining notes are on the crystal's structure and ground state.", "In a wide-gap oxide of Ti, V, Nb, Ta, Mo or W, the gap in r²SCAN is typically 0 to 15% below the measured edge of absorption, by our tests."], "caution": "Some of these results are doubtful; see the notes after them.", "values": {"host_band_gap_eV": 4.42, "stable_charges": null, "transition_levels": [{"charges": "+4/+3", "above_valence_band_eV": 0.13, "below_conduction_band_eV": 4.29}, {"charges": "+3/+2", "above_valence_band_eV": null, "below_conduction_band_eV": null}, {"charges": "+2/+1", "above_valence_band_eV": null, "below_conduction_band_eV": null}, {"charges": "+1/0", "above_valence_band_eV": null, "below_conduction_band_eV": null}, {"charges": "0/-1", "above_valence_band_eV": null, "below_conduction_band_eV": null}, {"charges": "-1/-4", "above_valence_band_eV": null, "below_conduction_band_eV": null}], "formation_energy_with_fermi_level_at_valence_band_top_eV": {"+4": 3.15, "+3": 3.27, "+2": null, "+1": 4.35, "0": null, "-1": 8.0, "-2": 10.38, "-4": 14.14}, "formation_energy_with_fermi_level_in_mid_gap_eV": 5.31, "growth_for_these_energies": {"favours_the_defect": "most", "chemical_potentials_from_elements_at_0_K_eV": {"Ti": -7.85}, "in_equilibrium_with": ["O₂ gas at 1000 K and 1 bar", "solid ZnO from the Materials Project"]}, "opposite_growth": {"chemical_potentials_from_elements_at_0_K_eV": {"Ti": -3.23}, "in_equilibrium_with": ["elemental Zn", "solid TiO₂ from the Materials Project"], "adds_to_formation_energy_eV": 4.62}, "unpaired_electrons": {"+4": 2, "+3": 1, "+2": 2, "+1": 1, "0": 0, "-1": 1, "-4": null}, "capture_of_a_carrier": {"charge_before": -2, "captures": "hole", "zero_phonon_line_eV": 2.38, "relaxation_energy_eV": null, "mean_phonon_energy_meV": null, "huang_rhys_factor": null, "classical_barrier_to_nonradiative_capture_eV": null, "emission_peak_if_radiative_eV": null, "emission_width_at_300_K_eV": null}}, "structure": {"cell": {"a": 8.375}, "sites": [["Zn", "8c", 0.2565, 0.2565, 0.2565], ["Ti", "12d", 0.125, 0.3628, 0.8872], ["O", "8c", 0.3916, 0.3916, 0.3916], ["O", "24e", 0.1071, 0.1397, 0.3911]], "relaxed_in": "r²SCAN", "starting_structure": "a calculated one from the Open Quantum Materials Database"}, "ground_state": {"method": "r²SCAN", "program": "our DFT code", "energy_above_hull_meV_per_atom": 0, "magnetic_order": "none"}, "notes_on_the_results": {"notes": ["Charges from +4 to −4 were calculated, in a supercell of 104 atoms whose images lie 11.8 Å apart. There, at one mean-value k-point, away from Γ, VASP relaxed 81 defect structures with PBEsol, and then, with r²SCAN, the best at each charge that the defect held. A relaxation stops, often at its first step in the second functional, once it is predicted to gain under 4 meV more in the first or 8 meV in the second, and that gain is counted. One that runs out of steps may have up to 50 meV left. The size correction (after Kumagai and Oba) uses a static permittivity of 23.", "Aligned by the mean electrostatic potential, HSE06's valence-band top lies 0.75 eV below r²SCAN's, and its conduction-band bottom 0.56 eV above r²SCAN's, whose gap is 3.11 eV with the supercell's settings. Unless it is said below, a deep level stays put while those edges move, so its depth changes by that edge's shift.", "At a charge of −4, its 6 nearest O (at first 1.86 to 2.06 Å away) move about 0.2 Å outwards. At a charge of −1, with one unpaired electron and 94% of the atoms' spin on two O, one O atom nearby moves 1.5 Å, and then has 1 O at 1.34 Å. At a charge of 0, one O atom nearby moves 1.8 Å, into the empty site, and then has 2 O at 1.41 to 1.52 Å. At a charge of +1, with one unpaired electron and 89% of the atoms' spin on three O, one O atom nearby moves 1.9 Å, into the empty site, and then has 2 O at 1.33 to 1.38 Å. At a charge of +2, with two unpaired electrons and 59% of the atoms' spin on two O, one O atom nearby moves 1.9 Å, into the empty site, and then has 2 O at 1.36 Å.", "Where a closed shell's last filled and first empty orbitals lay close in energy and were at least partly localised, our DFT code relaxed it in r²SCAN both without spin and as a triplet. For the charge of +2, where they lay 0.34 eV apart, the triplet was then relaxed in VASP too, and there it lies 0.44 eV lower than the closed shell, and so takes its place. No state with opposed spins and no net moment was sought.", "At a charge of −2 the defect can capture a hole from the valence-band top, which frees 2.38 eV. The energy that the atoms then give to phonons is uncertain, since before they move the captured carrier may lie partly in a band, so it isn't given, and nor is what follows from it. Any error in HSE06's gap passes into these energies. This capture is at the level (−1/−2), 2.38 eV above the valence-band top and 2.03 eV below the conduction-band bottom. That isn't among the levels above, since the state at a charge of −2 seems to miss being stable by 0.33 eV (which isn't settled) where it comes nearest. In that state, with two unpaired electrons and 67% of the atoms' spin on two O, its 6 nearest O (at first 1.86 to 2.06 Å away) move by 0.1 to 0.3 Å outwards. The hole is taken from its band's edge, though by this method it first traps itself in this crystal, by 0.45 eV, which would lower the zero-phonon line by as much.", "At a charge of −2 or above, the vacancy's holes can bond the anions around it in many ways. So further starting structures brought those anions together, or moved one towards the empty site. The most promising new structures, if any, were also relaxed in r²SCAN, and count where it finds them clearly lower. A still lower one isn't ruled out. That near the valence-band top, and at so high a charge, (+4/+3) may not lie in the gap at all, given the error of the correction for the cell's size.", "This method gives each carrier all of its band edge's move from r²SCAN to HSE06, or none of it, though a carrier may really take a part. Carriers that several atoms near the defect share are given none, which may leave the calculated state too low at a charge of +3, +2, +1 and −2. So the energy at a charge of +2 turns on that, and isn't settled. That leaves the list of stable charges and the levels (+3/+2) and (+2/+1) unsettled.", "A separate search, for the crystal's neutral vacancies, which our DFT code relaxed from a learned potential's guesses, found this defect lower, with a formation energy at the valence-band top of 5.48 eV at a charge of 0. So which charges are stable isn't settled, nor is any level or energy that this undercuts. With the Fermi level at the conduction-band bottom, Zn on Ti's site and a distant vacancy of Zn together seem to cost less, so there this vacancy may turn into such a pair.", "These numbers aren't settled, and are only for information. The charges that came out stable are +4, +3, +2, +1, 0, −1 and −4. With the Fermi level at the valence-band top, the formation energy came out at 3.47 eV at a charge of +2 and 6.02 eV at 0. Counted from the valence-band top, the runs put the level (+3/+2) at 0.20 eV, the level (+2/+1) at 0.88 eV, the level (+1/0) at 1.67 eV, the level (0/−1) at 1.98 eV and the level (−1/−4) at 2.05 eV.", "O₂ is taken as no richer than at 1000 K and 1 bar, and all else is at 0 K. With the Fermi level near enough to the conduction-band bottom its energy is below zero, so it would form until it had pushed the Fermi level back.", "The size correction reaches 1.9 eV, so the energy at a charge of −4 is less sure. The level (+4/+3) lies inside r²SCAN's own valence band, and would leave the gap if it moved with that edge to HSE06's. By this method, the last hole at a charge of +4 and +3 is bound hardly more deeply, if at all, than one that traps itself in the perfect crystal, which gains 0.45 eV with its self-interaction avoided. So it may belong or pass to the host, and those charges may not be stable. Its structure at a charge of +4 and +3 isn't described here, and may differ by bonds that are broken or made. Each charge's spin was chosen at a k-point that splits degenerate levels, and in PBEsol unless another came close there or a triplet was run as above, so a higher one may be the true one. Only the nearest neighbours are listed, so longer bonds may be left out. In such a compound of Ti, HSE06's gap may be too wide as well as too narrow, and the levels' depths err with it. The edges' error also passes into the formation energies of charged states, and of those with a shallow or localised carrier.", "Separate calculations, on this crystal or similar ones, suggest that, at a charge of −3 or −4, the vacancy may have a lower structure than this search found, in which an atom of another element has left its own site for the empty one. So the values that this is estimated to change most aren't given, and others may be off by some tenths of an eV. The other values and notes are for the structures that were found, which may persist behind a barrier that wasn't calculated.", "The remaining notes are on the crystal's structure and ground state.", "Learned potentials relaxed some other structures of this formula and put them higher, and DFT didn't calculate them, so one may still be lower."]}, "run_times": {"this_property": ["Our DFT code, r²SCAN single point (52 atoms, 3×3×3 k-mesh): 46 s on 4 vCPUs (Intel Xeon Platinum 8259CL).", "Our DFT code, HSE06 single point with band energies (52 atoms, 3×3×3 k-mesh, bands at 1 k-point): 3.3 min on 32 vCPUs (AMD EPYC).", "Our DFT code, r²SCAN single point with band energies (52 atoms, 32 k-points, bands at 4 k-points): 13 s on 16 vCPUs (AMD EPYC).", "Our DFT code, r²SCAN DFPT Γ-point phonons, permittivity and Born charges with their ground state (52 atoms, 3×3×3 k-mesh, further k-points of its own for the field's response): 6.8 min on 4 vCPUs (AMD EPYC 9R45).", "pydefect, finite-size charge corrections, 90 runs: 1 to 5 s each on 4 vCPUs, summing to 3.5 min.", "Our DFT code, r²SCAN relaxation of a supercell's atoms, to compare its spins, 2 runs (103 atoms, 1 k-point): 2.8 min (4 steps) and 19 min (spin-polarised, 16 steps) on 4 vCPUs (Intel Xeon).", "Its runs, timed or not, include those on the perfect crystal, and any on an element, but not those behind its hull of competing phases."]}}